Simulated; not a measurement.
{"formula": "SrHfO3", "space_group": "R-3c", "property": "lattice thermal conductivity", "of": {"temperature_K": 300}, "method": {"name": "harmonic phonons by finite displacements in r²SCAN", "program": "Our DFT code for the forces and phonopy 4.13 for the interpolation, with our own scripts for the force constants and sums", "known_error": "In our tests of r²SCAN, 11 of 136 crystals with a measured structure had an imaginary mode, and in 7 crystals whose lowest mode was at 20i to 73i cm⁻¹, VASP's lay within 9 cm⁻¹ of it."}, "notes": ["The values leave out spin–orbit coupling.", "The remaining notes are on the crystal's structure and ground state.", "The gap in r²SCAN is typically 20 to 30% too narrow, by our tests."], "caution": "Some of these results are doubtful; see the notes after them.", "values": {"conductivity_W_per_m_K": null}, "structure": {"cell": {"a": 5.8, "c": 14.106}, "sites": [["Sr", "6a", 0, 0, 0.25], ["Hf", "6b", 0, 0, 0], ["O", "18e", 0.4371, 0, 0.25]], "relaxed_in": "r²SCAN", "starting_structure": "a calculated one from the Open Quantum Materials Database"}, "ground_state": {"method": "r²SCAN", "program": "our DFT code", "energy_above_hull_meV_per_atom": 0, "magnetic_order": "none"}, "notes_on_the_results": {"notes": ["No conductivity was calculated, since the Boltzmann equation needs every phonon to be real.", "There are imaginary modes at 1 of the 8 wavevectors that were calculated. The lowest calculated mode is 32i cm⁻¹ at Γ. It has 84% of its kinetic energy on O and 16% on Sr. O moves furthest. So the crystal would distort at 0 K, unless zero-point motion prevents it. Heat can make such a structure stable, which harmonic phonons can't show."]}, "run_times": {"this_property": ["Our DFT code, r²SCAN single point, 30 runs: from 5 s (10 atoms, 4×4×4 k-mesh) to 28 s (20 atoms, 32 k-points) on 4 vCPUs (AMD EPYC), summing to 9.0 min.", "Our DFT code, r²SCAN single point, 33 runs (40 atoms, 16 k-points): 10 to 19 s each on 16 vCPUs (AMD EPYC), summing to 8.8 min.", "Our DFT code, r²SCAN DFPT permittivity and Born charges with their ground state (10 atoms, 4×4×4 k-mesh, further k-points of its own for the field's response): 18 s on 4 vCPUs (AMD EPYC).", "phonopy, phonon spectrum and thermal properties from given force constants (10 atoms): 4 s on 4 vCPUs (Intel Xeon).", "phonopy, phonon density of states from given force constants (10 atoms): 3 s on 4 vCPUs (Intel Xeon).", "Together these used 3.0 vCPU-hours."]}}